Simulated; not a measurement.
{"formula": "C3H5CuIN3S", "space_group": "P2_1/c", "property": "band gap", "method": {"name": "HSE06, without phonons or spin–orbit coupling, but for the values that name the coupling", "program": "dft", "known_error": "In our tests on 80 compounds of Cu or Ag, HSE06 missed the measured gap by 0.35 eV on average, and was usually too narrow."}, "notes": ["HSE06's band edges were sought on its k-mesh, at points where the ground state's bands lie at or near their edges, and where its own levels pointed to a narrower gap. So a place that symmetry doesn't fix is usually taken from those bands, and is only rough.", "The change that spin–orbit coupling makes to the gap is from HSE06 made self-consistent with it.", "Coordinates of k are in the reciprocal axes of the conventional cell.", "The remaining notes are on the crystal's structure and ground state.", "r²SCAN binds monovalent Cu in halides too weakly against divalent Cu and the metal, by 0.3 to 0.5 eV for each Cu atom in our tests against measurement. So it makes the real CuCl, CuBr and CuI unstable, and halides with less Cu too stable."], "structure": {"cell": {"a": 5.662, "b": 13.086, "c": 10.913, "beta": 114.9}, "sites": [["Cu", "4e", 0.2288, 0.0009, 0.4871], ["C", "4e", 0.2505, 0.7212, 0.2349], ["C", "4e", 0.3739, 0.1155, 0.254], ["C", "4e", 0.4099, 0.133, 0.0628], ["N", "4e", 0.1868, 0.0647, 0.1528], ["N", "4e", 0.2075, 0.0744, 0.0335], ["N", "4e", 0.4826, 0.6603, 0.3047], ["H", "4e", 0.0497, 0.0168, 0.1581], ["H", "4e", 0.1689, 0.7403, 0.3061], ["H", "4e", 0.1101, 0.6774, 0.1506], ["H", "4e", 0.3005, 0.7083, 0.6978], ["H", "4e", 0.4832, 0.1583, 0.9914], ["S", "4e", 0.4367, 0.1242, 0.4203], ["I", "4e", 0.179, 0.0893, 0.6921]], "relaxed_in": "r²SCAN+rVV10", "starting_structure": "a measured one from the Crystallography Open Database"}, "values": {"band_gap_eV": 3.73, "gap_type": "indirect, but nearly direct", "valence_top_at": "Γ", "conduction_bottom_at": "near k = (0.31, 0, −0.24)", "least_direct_gap_eV": 3.76, "least_direct_gap_at": "Γ", "band_gap_with_spin_orbit_eV": 3.67, "least_direct_gap_with_spin_orbit_eV": 3.7}, "ground_state": {"method": "r²SCAN+rVV10", "program": "dft", "energy_above_hull_meV_per_atom": 214, "band_gap_eV": 2.61, "band_gap_with_spin_orbit_eV": 2.56, "magnetic_order": "none"}, "run_times": {"this_property": ["HSE06 single point with band energies (56 atoms, 20 k-points, bands at 8 k-points): 52 s on 32 vCPUs (AMD EPYC).", "HSE06 single point with band energies (56 atoms, 6 k-points, bands at 2 k-points): 26 s on 16 vCPUs (AMD EPYC).", "HSE06+SOC single point with band energies (56 atoms, 6 k-points, bands at 2 k-points): 1.9 min on 32 vCPUs (AMD EPYC).", "Together these used 95 vCPU-minutes."]}}